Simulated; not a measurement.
{"formula": "Mg8In2Ga3", "space_group": "Cmmm", "property": "relaxed structure and formation energy", "method": {"name": "r²SCAN", "program": "dft", "known_error": "On alloys and other crystals with few anions or none in our tests, it missed measured formation enthalpies by 0.05 eV per atom and volumes by 1.5% on average. Its competing phases and elements may have used any of our builds. Put on one zero, their energies agreed within 0.13 meV per atom in nine of ten, but about one magnetic run in fifty ended in another state."}, "notes": ["A learned potential took the relaxation's first steps, and DFT finished it. No distortion of lower symmetry was looked for, except any that an order of spins or orbitals brings, so the crystal may be unstable against one.", "The hull is built from a list of measured and predicted phases of these elements, in the same method. Most of those were relaxed by a learned potential and then loosely by DFT, which in a few left the potential's cell as it was.", "The states at the Fermi level are averaged over about 0.1 eV.", "A label such as Mg1 counts that element's sites, in the structure's order.", "The formation energy is relative to hcp Mg, tetragonal In and α-Ga.", "Our list of phases has no other structure of this formula, so none was compared."], "structure": {"cell": {"a": 9.389, "b": 13.522, "c": 4.701}, "sites": [["Mg", "4i", 0, 0.1191, 0], ["Mg", "4i", 0, 0.3755, 0], ["Mg", "8q", 0.2458, 0.1212, 0.5], ["In", "4j", 0, 0.2488, 0.5], ["Ga", "2c", 0.5, 0, 0.5], ["Ga", "4g", 0.2487, 0, 0]], "relaxed_in": "r²SCAN", "before_relaxation": {"source": "a calculated one from the Alexandria database", "space_group": "Cmmm", "cell": {"a": 9.466, "b": 13.776, "c": 4.696}, "sites": [["Mg", "4i", 0, 0.1166, 0], ["Mg", "4i", 0, 0.3732, 0], ["Mg", "8q", 0.2457, 0.1219, 0.5], ["In", "4j", 0, 0.2471, 0.5], ["Ga", "2c", 0.5, 0, 0.5], ["Ga", "4g", 0.2512, 0, 0]]}}, "values": {"formation_energy_eV_per_atom": -0.073, "energy_above_hull_meV_per_atom": 81, "cohesive_energy_eV_per_atom": 2.15, "band_gap_eV": 0.0, "states_at_fermi_level_per_eV_per_atom": 0.39, "unenhanced_sommerfeld_coefficient_mJ_per_K2_per_mol_of_atoms": 0.91, "density_g_per_cm3": 3.52, "volume_Å3_per_atom": 22.95, "magnetic_order": "none", "dimensions_of_bonding": 3, "is_polar": false, "nearest_neighbours_Å": {"Mg–Ga": 2.84, "Mg–In": 2.88}, "neighbours": {"Mg1": "2 Ga at 2.84 Å, 2 In at 2.93 Å and 6 Mg (1 at 3.22, 4 at 3.29 and 1 at 3.47 Å)", "Mg2": "4 Ga (2 at 2.89 and 2 at 2.90 Å), 2 In at 2.91 Å and 6 Mg (4 at 3.35, 1 at 3.37 and 1 at 3.47 Å)", "Mg3": "3 Ga (2 at 2.87 and 1 at 2.90 Å), 2 In at 2.88 and 2.96 Å and 6 Mg at 3.28 to 3.48 Å", "In": "8 Mg at 2.88 to 2.96 Å and 1 Ga at 3.40 Å", "Ga1": "8 Mg (4 at 2.89 and 4 at 2.90 Å), 4 Ga at 3.33 Å and 2 In at 3.40 Å", "Ga2": "8 Mg (2 at 2.84, 4 at 2.87 and 2 at 2.90 Å) and 2 Ga at 3.33 Å"}, "lowest_mixture_of_other_formulas": [{"formula": "Mg6In2Ga", "space_group": "P-62m", "share_of_atoms": 0.692, "formation_energy_eV_per_atom": -0.145, "structure_is_from": "Alexandria"}, {"formula": "MgGa", "space_group": "Cmcm", "share_of_atoms": 0.308, "formation_energy_eV_per_atom": -0.173, "structure_is_by_analogy": true}], "energy_above_that_mixture_meV_per_atom": 81}, "notes_on_the_results": {"notes": ["No lower state came from starting with parallel or opposed spins."]}, "run_times": {"relaxation_and_ground_state": ["The learned potential PET-MAD, first guess at the structure, which DFT may not use (13 atoms): 9 s on 4 vCPUs (AMD EPYC).", "r²SCAN single point, 7 runs (13 atoms): from 9 s (120 k-points, light settings) to 36 s (120 k-points, spin-polarised, light settings) on 4 vCPUs, summing to 2.8 min.", "r²SCAN single point, 5 runs: from 8 s (13 atoms, 288 k-points) to 25 s (26 atoms, 4×4×4 k-mesh, spin-polarised, light settings) on 16 vCPUs, summing to 84 s.", "r²SCAN relaxation, 2 runs (13 atoms, 6 steps): 11 s (120 k-points) and 16 s (288 k-points) on 16 vCPUs (AMD EPYC).", "r²SCAN single point with band energies (13 atoms, 144 k-points, bands at 150 k-points): 14 s on 16 vCPUs (AMD EPYC).", "Together these used 45 vCPU-minutes."]}}